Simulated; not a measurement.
{"film": "amorphous Ga–Zn oxide (Ga:Zn = 2:1)", "defect": "an oxygen vacancy", "method": "Plane-wave PAW DFT in VASP 6.6.1, with the potentials In_d, Ga_d_GW, Zn, O and H, at 450 eV, in a periodic amorphous cell of about 72 metal atoms, made self-consistent at the one k-point (¼, ¼, ¼). Each run begins with a rough one in PBEsol, which in a charged cell gives a BRMIX warning, as it starts from neutral atoms. Every run is a single point at a structure that r²SCAN relaxed in our DFT code, in a cell that a learned potential had quenched. A defect's structure is a minimum from a search about one site. It needn't be the lowest there, nor its charge the stable one. The cell has one defect for about 100 O, and a uniform background cancels any charge. Its O are matched to the perfect film's by the least movement, which also names any vacant site, and a distance from the defect is from the nearest of that site and its H. The O K edge is the absorption of X-rays by one O's 1s electron, in the dipole approximation, as the mean of three polarisations. The cell is made self-consistent, without spin, with a whole 1s electron or half of one taken from that O and from the cell, in the meta-GGA r²SCAN or LAK. With that density held, the empty levels are found at four special k-points. A line's energy is its level, plus the cost in total energy of the whole hole in the same functional, plus one constant for each method, which puts crystalline ZnO's highest peak at 537.6 eV, the median of seven published spectra, which span 1.1 eV. Lines are Gaussians, 1 eV wide at half height, and there are no vibrations or excitations of a second electron. Everything is for 528 to 548 eV. The edge is where the cross-section first reaches 0.25 Mb, the mean energy is weighted by it, and a peak is a maximum that stands out by 3% of the highest. An initial-state shift is the depth of r²SCAN's 1s level with no hole, less the mean in the perfect cell. For that, the levels of the half of the atoms that lie furthest from the defect are aligned with the perfect cell's. The O is the hydroxyl's, or at a vacancy the one within 4 Å whose level the vacancy changes most, up or down. It's compared with the O at the same site of the perfect film. A film's spectrum would be the mean over all its O. The initial-state shifts aren't corrected for the charged defect's periodic images or background. In, Ga and Zn count as bonded to O within 2.65, 2.35 and 2.5 Å, and to H within 2.45, 2.2 and 2.25, and H to O within 1.3.", "film's_making": "The film is modelled by 8 cubic, periodic and stoichiometric cells of 168 atoms, with no surface and no hydrogen of their own. A learned potential cooled each from a melt, at 10 K/ps from 1,900 to 700 K, at no pressure. r²SCAN relaxed the cells to zero pressure, though a cube keeps a shear stress of about 1 GPa, and aged them: it put a vacancy (neutral, and +2) or a proton at each O, or a hydride beside each metal atom, relaxed, undid that and relaxed again, and kept any form that was over 0.04 eV lower with no O–O or metal–metal bond. A wider search can still find lower ones. A sputtered or ALD film isn't made so, and its structure may differ.", "known_errors": "At three sites in r²SCAN with a whole hole, a 3×3×3 mesh in place of the four k-points changed the cross-section by 1% on average, and moved the edge and peaks by at most 0.1 eV, though a faint peak can come or go. No larger cell was tried, and no second code has repeated a spectrum.", "lab_check": "Six measured peaks of crystalline β-Ga₂O₃, In₂O₃ and Mg(OH)₂ were compared with our nearest ones. On the scale that we had fixed beforehand, from the highest peaks of ZnO and MgO, r²SCAN's with a whole hole were 1.0 eV off on average, or 30% of the peaks' spacing, which misses our bar of 15%. That matched different peaks of MgO, so after seeing the spectra we set the scale here on ZnO alone. On it the miss is 0.5 eV (15%) with a whole hole in either functional, which is no fresh test. Half a hole does as well on the oxides, but gives no separate first peak in the hydroxide. The heights weren't checked, and we found no measured spectrum of a film like these or of a defect.", "series": "O K edges: oxygen vacancies in amorphous Ga–Zn oxide (Ga:Zn = 2:1)", "cell": {"name": "cell 2, site 149", "atoms_with_no_defect": "Ga48 Zn24 O96", "side_Å": 12.77, "film's_density_g/cm³": 5.08}, "charge": "+2", "metals_about_the_vacant_site_in_the_perfect_film": "Ga3", "atoms_within_4_Å_of_the_defect_or_described_below,_by_their_numbers_in_this_cell,_xyz_in_Å": "the vacant site: 0.00 0.00 0.00; Ga 45: 1.84 -0.93 1.21; O 108: -2.28 -0.90 -0.18; O 102: 0.26 -1.44 2.00; Ga 15: -1.26 -1.93 1.01; O 95: 1.82 -1.75 -0.46; Ga 7: -1.07 2.33 0.63; O 90: -0.05 2.50 -0.92; O 140: -0.28 1.65 2.10; O 142: 2.37 0.78 1.31; Ga 25: 1.70 -0.94 -2.05; O 115: 0.02 -0.96 -2.77; Zn 62: -1.97 -0.91 -2.07; O 144: -0.86 -3.12 -0.39; O 85: -2.77 1.70 0.30; Ga 40: 1.63 2.34 -1.74; O 73: 2.45 0.71 -2.18; Zn 64: -0.79 -0.02 3.27; Ga 33: -3.33 0.08 1.02; O 113: -2.39 -0.95 2.37; Zn 49: 0.94 -3.46 -0.64", "about_this_form": ["The film doesn't go back once this defect is undone, so its changes include a lasting rearrangement."], "O": "atom 102", "is": "the most changed O within 4 Å", "neighbours_(and_how_many_O_each_metal_has)": "Ga at 1.84 Å (4 O), Ga at 1.87 Å (5 O), Zn at 2.08 Å (4 O), Zn at 2.17 Å (5 O)", "from_the_defect_Å": 2.47, "in_the_perfect_film": "Ga at 1.84 Å (4 O), Ga at 1.94 Å (5 O), Zn at 2.03 Å (5 O), Zn at 2.15 Å (5 O)", "moved_from_there_Å": 0.19, "initial-state_shift_in_r²SCAN_eV": 0.04, "of_which_the_change_from_the_perfect_film_eV": 0.46, "absorption_in_the_perfect_film": {"cross-section_in_Mb_at_every_0.5_eV_from_528_eV": {"r²SCAN, whole hole": "0.00 0.00 0.00 0.00 0.00 0.00 0.00 0.02 0.08 0.17 0.32 0.56 0.84 1.07 1.19 1.02 0.79 0.74 0.83 0.90 0.83 0.72 0.67 0.66 0.65 0.67 0.70 0.71 0.69 0.68 0.60 0.45 0.39 0.41 0.40 0.35 0.31 0.33 0.32 0.29 0.28", "r²SCAN, half a hole": "0.00 0.00 0.00 0.00 0.00 0.01 0.02 0.06 0.11 0.18 0.31 0.46 0.64 0.88 1.03 1.01 0.91 0.90 0.97 0.95 0.92 0.91 0.87 0.79 0.77 0.82 0.87 0.86 0.90 0.96 0.78 0.59 0.54 0.56 0.50 0.43 0.42 0.41 0.36 0.33 0.34", "LAK, whole hole": "0.00 0.00 0.00 0.00 0.00 0.00 0.01 0.03 0.09 0.18 0.33 0.55 0.81 1.05 1.15 0.96 0.76 0.74 0.82 0.85 0.78 0.68 0.64 0.64 0.62 0.63 0.66 0.68 0.67 0.67 0.59 0.46 0.40 0.41 0.40 0.34 0.30 0.32 0.32 0.29 0.27"}, "peaks_in_eV_(and_Mb)": {"r²SCAN, whole hole": "534.9 (1.19), 537.5 (0.90), 541.4 (0.71)", "r²SCAN, half a hole": "535.1 (1.04), 537.1 (0.98), 542.4 (0.97)", "LAK, whole hole": "534.9 (1.16), 537.4 (0.85), 541.4 (0.68)"}, "edge_eV": {"r²SCAN, whole hole": 532.79, "r²SCAN, half a hole": 532.8, "LAK, whole hole": 532.77}, "mean_energy_eV": {"r²SCAN, whole hole": 539.07, "r²SCAN, half a hole": 539.51, "LAK, whole hole": 539.07}}, "absorption_with_the_defect": {"cross-section_in_Mb_at_every_0.5_eV_from_528_eV": {"r²SCAN, whole hole": "0.00 0.00 0.00 0.00 0.00 0.00 0.00 0.01 0.05 0.13 0.23 0.42 0.76 1.11 1.26 1.22 1.04 0.91 0.93 0.96 0.84 0.75 0.71 0.70 0.67 0.63 0.61 0.57 0.53 0.49 0.47 0.44 0.35 0.29 0.30 0.32 0.33 0.33 0.33 0.33 0.31", "r²SCAN, half a hole": "0.00 0.00 0.00 0.00 0.00 0.00 0.01 0.03 0.07 0.12 0.20 0.36 0.57 0.80 1.06 1.17 1.10 1.06 1.13 1.19 1.08 0.93 0.88 0.84 0.81 0.82 0.82 0.79 0.73 0.70 0.69 0.55 0.41 0.39 0.41 0.41 0.39 0.39 0.40 0.38 0.31", "LAK, whole hole": "0.00 0.00 0.00 0.00 0.00 0.00 0.00 0.02 0.07 0.15 0.26 0.47 0.79 1.07 1.20 1.15 1.00 0.89 0.91 0.90 0.78 0.71 0.68 0.67 0.65 0.61 0.58 0.54 0.50 0.47 0.46 0.43 0.35 0.30 0.31 0.32 0.32 0.32 0.33 0.34 0.31"}, "peaks_in_eV_(and_Mb)": {"r²SCAN, whole hole": "535.1 (1.27), 537.3 (0.97)", "r²SCAN, half a hole": "535.4 (1.17), 537.4 (1.19)", "LAK, whole hole": "535.1 (1.21), 537.2 (0.92)"}, "edge_eV": {"r²SCAN, whole hole": 533.07, "r²SCAN, half a hole": 533.18, "LAK, whole hole": 532.97}, "mean_energy_eV": {"r²SCAN, whole hole": 538.88, "r²SCAN, half a hole": 539.36, "LAK, whole hole": 538.87}}, "change_from_the_perfect_film_eV": {"edge": {"r²SCAN, whole hole": 0.28, "r²SCAN, half a hole": 0.39, "LAK, whole hole": 0.2}, "mean energy": {"r²SCAN, whole hole": -0.19, "r²SCAN, half a hole": -0.16, "LAK, whole hole": -0.2}}, "run_times": ["r²SCAN ground state, with core levels and field gradients, in VASP, 2 runs (167 to 168 atoms): 451 to 509 s each on 16 vCPUs (Intel Xeon).", "r²SCAN single point with a core hole, and its absorption at that density, in VASP, 2 runs (167 to 168 atoms): 1,399 to 2,352 s each on 16 vCPUs (AMD EPYC).", "r²SCAN single point with half a core hole, and its absorption at that density, in VASP, 2 runs (167 to 168 atoms): 2,178 to 2,549 s each on 16 vCPUs (AMD EPYC).", "LAK single point with a core hole, and its absorption at that density, in VASP, 2 runs (167 to 168 atoms): 1,654 to 2,717 s each on 16 vCPUs (AMD EPYC).", "LAK ground state, with core levels and field gradients, in VASP, 2 runs (167 to 168 atoms): 470 to 628 s each on 16 vCPUs (AMD EPYC)."]}